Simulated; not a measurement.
{"formula": "CuAlSeS", "space_group": "I2_12_12_1", "property": "point defect", "of": {"defect": "S vacancy"}, "method": {"name": "HSE06 supercell at one k-point, with the atoms held where r²SCAN left them after a search in PBEsol, and corrected for its size", "program": "VASP 6.6.1, with our DFT code for the band gap and the permittivities, and pydefect 0.10.1 for the correction", "known_error": "Seven anion vacancies' levels were 0.5 eV from measured ones on average."}, "notes": ["Charges from +2 to −4 were calculated, in a supercell of 48 atoms whose images lie 10.2 Å apart. There, at one mean-value k-point, away from Γ, VASP relaxed 21 defect structures with PBEsol, and then, with r²SCAN, the best at each charge that the defect held. A relaxation stops, often at its first step in the second functional, once it is predicted to gain under 4 meV more in the first or 8 meV in the second, and that gain is counted. One that runs out of steps may have up to 50 meV left. The size correction (after Kumagai and Oba) uses a static permittivity of 8.3 to 8.6 by axis.", "The remaining notes are on the crystal's structure and ground state.", "r²SCAN puts Cu's and Ag's filled d levels too high, so such a compound's gap is typically 0.6 to 1.1 eV too narrow, and can close."], "caution": "Some of these results are doubtful; see the notes after them.", "structure": {"cell": {"a": 5.447, "b": 5.436, "c": 10.765}, "sites": [["Cu", "4c", 0, 0.25, 0.1395], ["Al", "4c", 0, 0.25, 0.6297], ["Se", "4b", 0.25, 0.4978, 0], ["S", "4a", 0.2614, 0, 0.25]], "relaxed_in": "r²SCAN", "starting_structure": "a calculated one from the Materials Project"}, "values": {"host_band_gap_eV": 2.62, "stable_charges": [2, 0, -1, -2], "transition_levels": [{"charges": "+2/0", "above_valence_band_eV": 0.53, "below_conduction_band_eV": 2.09}, {"charges": "0/-1", "above_valence_band_eV": 1.84, "below_conduction_band_eV": 0.79}, {"charges": "-1/-2", "above_valence_band_eV": 2.38, "below_conduction_band_eV": 0.24}]}, "ground_state": {"method": "r²SCAN", "program": "our DFT code", "energy_above_hull_meV_per_atom": 9, "magnetic_order": "none"}, "notes_on_the_results": {"notes": ["VASP then ran HSE06 on five of the defect's structures and on the perfect cell, with the atoms held. Those are the states that were stable in r²SCAN or might become so, and the hybrid hasn't tested any other charge. The valence-band top is the perfect cell's highest level, moved by r²SCAN's step from its k-point to the true top, and the gap of 2.6 eV is HSE06's by our DFT code.", "As the Fermi level rises through the gap, the defect's charge goes from +2 to 0, then −1, then −2. (+2/0) lies 0.53 eV above the valence-band top and 2.09 eV below the conduction-band bottom. It takes more than one electron at once (negative U), and there the charge +1 lies 1.04 eV higher. (0/−1) lies 1.84 eV above the valence-band top and 0.79 eV below the conduction-band bottom. (−1/−2) lies 2.38 eV above the valence-band top and 0.24 eV below the conduction-band bottom.", "Counting from the valence-band top, the study from r²SCAN's energies, in the same gap, has (+2/0) at 0.51 eV; (0/−1) at 1.93 eV; (−1/−2) at 2.37 eV.", "At a charge of +2, one Al atom nearby moves 1.2 Å away from the site, and then has 1 S at 2.22 Å and 2 Se at 2.32 to 2.36 Å, while one other Al atom moves 1.2 Å away from the site. At a charge of 0, one Cu atom nearby moves 1.0 Å towards the site, and then has 1 Cu at 2.42 Å, 2 Se at 2.53 to 2.66 Å and 2 Al at 2.68 to 2.74 Å, while one other Cu atom moves 1.0 Å towards the site. At a charge of −1, with one unpaired electron and 73% of the atoms' spin on two Al, two Cu and two Se, one Cu atom nearby moves 1.1 Å towards the site, and then has 1 Cu at 2.37 Å, 2 Se at 2.54 to 2.77 Å and 2 Al at 2.59 to 2.65 Å, while one other Cu atom moves 1.1 Å towards the site. At a charge of −2, one Cu atom nearby moves 1.7 Å, into the empty site, and then has 2 Al at 2.33 to 2.40 Å and 1 Cu at 2.42 Å, while one other Cu atom moves 1.0 Å.", "That near the conduction-band bottom, and at so high a charge, (−1/−2) may not lie in the gap at all, given the error of the correction for the cell's size.", "At a charge of −2 it has in effect become Cu on S's site beside a vacancy of Cu. No barrier to that change was calculated, so a plain vacancy may persist, with other levels. Only the nearest neighbours are listed, so longer bonds may be left out.", "HSE06 often makes so wide a gap too narrow, by a few tenths of an eV or, in the widest, by over 2 eV, so levels may lie further from one edge or both than is given, and one just inside the true gap may be missed."]}, "run_times": {"this_property": ["Our DFT code, r²SCAN single point (8 atoms, 72 k-points): 6 s on 4 vCPUs (AMD EPYC 9R45).", "Our DFT code, HSE06 single point with band energies (8 atoms, 75 k-points, bands at 3 k-points): 55 s on 16 vCPUs (AMD EPYC).", "Our DFT code, r²SCAN single point with band energies (8 atoms, 128 k-points, bands at 4 k-points): 11 s on 4 vCPUs (AMD EPYC).", "Our DFT code, r²SCAN DFPT Γ-point phonons, permittivity and Born charges with their ground state (8 atoms, 96 k-points, further k-points of its own for the field's response): 32 s on 16 vCPUs (AMD EPYC).", "pydefect, finite-size charge corrections, 27 runs: 2 to 3 s each on 4 vCPUs (AMD EPYC), summing to 66 s.", "Its runs, timed or not, include those on the perfect crystal, and the semilocal search for the defect's structures."]}}